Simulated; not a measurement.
{"formula": "Li2La2Si3", "space_group": "Cmcm", "property": "Bader charges", "method": {"name": "r²SCAN, with Bader's analysis of the density", "program": "our DFT code", "known_error": "In our tests on over 100 crystals, our DFT code's and VASP's mean charges of an element differed by 0.01 e in the median, and by about 0.3 e at most, in perchlorates, where our DFT code's match a calculation with all the electrons."}, "notes": ["Sites are numbered by element in the order of the structure's list, and are given only where an element's atoms differ by 0.05 e or more.", "A Bader charge is not an oxidation state: in a salt it's usually smaller, and in an alloy it also counts how the atoms share the space.", "Our own script averages the atoms' charges, and gives any maximum of the density on a bond between two like atoms of a non-metal or metalloid to those atoms.", "Electrons between the atoms, as in an electride, count as an atom's unless the density has a maximum there."], "values": {"mean_charges_e": {"Li": 0.84, "La": 1.4, "Si": -1.49}, "charges_of_unlike_sites_e": {"La1": 1.37, "La2": 1.43, "Si1": -2.26, "Si2": -1.1}, "mean_basin_volumes_Å3": {"Li": 3.6, "La": 23.9, "Si": 30.9}}, "structure": {"cell": {"a": 4.524, "b": 18.851, "c": 6.927}, "sites": [["Li", "8f", 0, 0.1878, 0.0605], ["La", "4c", 0, 0.3396, 0.25], ["La", "4c", 0, 0.5524, 0.25], ["Si", "4c", 0, 0.7196, 0.25], ["Si", "8f", 0, 0.0563, 0.578]], "relaxed_in": "r²SCAN", "starting_structure": "a calculated one from the Materials Project"}, "ground_state": {"method": "r²SCAN", "program": "our DFT code", "energy_above_hull_meV_per_atom": 0, "magnetic_order": "none"}, "run_times": {"this_property": ["Our DFT code, r²SCAN single point with Bader charges (14 atoms, 360 k-points): 11 s on 16 vCPUs (AMD EPYC)."]}}